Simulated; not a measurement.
{"formula": "YNiCuGa2", "space_group": "I-4m2", "property": "optical response and colour of a metal", "method": {"name": "r²SCAN", "program": "dft", "known_error": "In our tests on 21 metals, its reflectance near 633 nm missed the measured one by 4 percentage points in the median, but by 19 to 28 in copper, TiN and AuAl₂, and in an earlier test by 38 in VN."}, "notes": ["The spectrum is that of independent particles, without local fields or spin–orbit coupling. The free electrons' damping isn't calculated, but taken as 0.1 eV. The transitions between bands are smeared by 0.1 eV, and their lifetimes, which would smooth peaks and dips, are left out.", "A reflectance is a flat surface's at normal incidence, and the colour is that of its mirror reflection in daylight. They and ε are means over polarisations. The film is free-standing and has that mean ε, and the sunlight is AM1.5G. The sphere is far smaller than the wavelength, and a value for a range is a mean over photon energy.", "r²SCAN puts the filled d bands of Cu too high, so any transitions from them begin too low, in a true metal by some tenths of an eV.", "The lowest plasmon is taken as the first energy at which ε₁ rises through zero with an ε₂ under 2, or under 5 if that zero is sharp. The strongest peak of energy loss can lie far higher. Over 8 eV ε₁ often grazes zero, so the plasmon can be many eV wide, and another zero could have counted. Its energy hasn't been tested against measurement."], "values": {"unscreened_plasma_energy_of_free_electrons_eV": 5.88, "least_unscreened_plasma_energy_over_polarisations_eV": 5.8, "polarisation_of_plasmon_and_onset": "none, as they are those of the mean ε", "lowest_plasmon_eV": 14.29, "interband_onset_eV": null, "reflectance_percent": {"450 nm": 41, "550 nm": 49, "633 nm": 54, "650 nm": 58}, "permittivity_at_633_nm": {"ε1": -4.8, "ε2": 8.6}, "interband_ε2": {"0.5 eV": 65, "0.75 eV": 35, "1 eV": 23, "1.25 eV": 15, "1.5 eV": 11, "2 eV": 8.4, "3 eV": 7.2, "5 eV": 10}, "plasmonic_quality_−ε1/ε2_at_633_nm": 0.55, "colour_CIELAB": {"L*": 76, "a*": -1, "b*": 9, "C*": 9}, "sunlight_absorbed_by_an_opaque_piece_percent": 35, "daylight_through_a_10_nm_film_percent": 41, "width_of_hyperbolic_range_eV": 0.0, "absorption_of_a_small_sphere_in_water_um2_per_um3": {"400 to 700 nm": 29, "700 to 1350 nm": 5.3}, "mean_interband_ε2_from_800_to_2500_nm": 26}, "structure": {"cell": {"a": 4.104, "c": 9.819}, "sites": [["Y", "2a", 0, 0, 0], ["Ni", "2c", 0, 0.5, 0.25], ["Cu", "2d", 0, 0.5, 0.75], ["Ga", "4e", 0, 0, 0.3721]], "relaxed_in": "r²SCAN", "starting_structure": "a calculated one from the Alexandria database"}, "ground_state": {"method": "r²SCAN", "program": "dft", "energy_above_hull_meV_per_atom": 51, "magnetic_order": "none"}, "notes_on_the_results": {"notes": ["The free electrons' plasma energy is 5.88 eV (5.8 across c and 6.0 along c). The mean ε₁ first rises through zero at 2.94 eV, but with an ε₂ of 7.3 that is too damped to count as a plasmon. The lowest zero that is sharp, or has little loss, is the plasmon at 14.29 eV.", "Up to 8 eV, the mean ε₂ of the transitions between bands has a local peak of 11 at 4.9 eV. It is already over 1 at 0.3 eV, the lowest energy that is looked at, so no onset is given. A clear window, in which it stays under 1 just above the plasmon, is looked for only where the plasmon lies under 5 eV.", "At 633 nm, by axis, ε is −5.8 + 8.8i across c and −2.7 + 8.4i along c. Depending on the polarisation, it reflects 58% across c and 48% along c, a contrast of 10 points.", "The absorption of a small sphere of it in water has no strong, clear peak between 0.5 and 5 eV. The sphere's plasmon needs ε₁ near −3.5 and a small ε₂.", "From 4.99 eV to 5.05 eV, ε₁ is negative for one polarisation and positive for another. But to count as hyperbolic it has to be larger in size than ε₂ in both, and no such range is 0.05 eV wide. Within that stretch it comes nearest at 5.01 eV, where ε is −0.16 + 11i across c and 0.12 + 9.4i along c."]}, "run_times": {"this_property": ["r²SCAN single point with independent-particle optics (5 atoms, 864 k-points, 75 bands, k·p interpolation between the k-points): 64 s on 4 vCPUs (AMD EPYC)."]}}